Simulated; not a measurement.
{"formula": "Fe(H2PO2)3", "space_group": "R-3", "property": "lattice thermal conductivity", "of": {"temperature_K": 300}, "method": {"name": "the phonons' Boltzmann equation with three-phonon, four-phonon and isotope scattering but none by spins, and wave-like tunnelling between branches, on forces from r²SCAN+rVV10", "program": "The DFT code, phono3py 4.13 and FourPhonon 1.3, with our own scripts for the force constants", "known_error": "Our test against measurement left out runs that failed such a check."}, "notes": ["The forces are those of the ferrimagnetic state that was calculated, at 0 K. Heat that the spins carry is left out, and so is their scattering of phonons. That scattering would lower the lattice's part, above all where the spins are disordered. In our test at 300 K, MnF₂, MnO and MnTe, and NiO and Fe₂O₃ with a U, came out at 0.7 to 1.4 times their measured conductivities, but Cr₂O₃ at 3.4 times.", "An element's sites are numbered in the order in which the structure lists them.", "Wavevectors q are in the reciprocal axes of the conventional cell. After ≡ comes the shortest equivalent one.", "The remaining notes are on the crystal's structure and ground state.", "Without a U, the gap in r²SCAN+rVV10 of a compound with moments on an open d shell can be several times too narrow.", "r²SCAN+rVV10 can choose the wrong magnetic order, or give one to a crystal that really has none."], "caution": "Some of these results are doubtful; see the notes after them.", "values": {"conductivity_W_per_m_K": null}, "structure": {"cell": {"a": 10.761, "c": 9.707}, "sites": [["Fe", "3a", 0, 0, 0], ["Fe", "3b", 0, 0, 0.5], ["H", "18f", 0, 0.3409, 0.4187], ["H", "18f", 0.0698, 0.5049, 0.9046], ["P", "18f", 0.0129, 0.8057, 0.2461], ["O", "18f", 0.0432, 0.1702, 0.6182], ["O", "18f", 0.0538, 0.1739, 0.8839]], "relaxed_in": "r²SCAN+rVV10", "starting_structure": "a measured one from the Crystallography Open Database"}, "ground_state": {"method": "r²SCAN+rVV10", "program": "dft", "energy_above_hull_meV_per_atom": 107, "magnetic_order": "ferrimagnetic"}, "notes_on_the_results": {"notes": ["The conductivity isn't settled, since much of the heat would pass by tunnelling between modes, which this method overestimates in a crystal of weakly bound layers, chains or molecules.", "The solution itself came to 2.12 W/(m K), as a mean over directions. That and the figures below may be far off, and count as no values. The force constants were fitted to the forces in 48 randomly displaced supercells, with Born charges found by perturbation theory with PBEsol+U, on the crystal as relaxed in that, with a U of 3.5 eV on Fe.", "By direction, the solution came to 1.33 W/(m K) in the plane of a and b, and 3.71 along c. The lowest isn't settled, since much of it is tunnelling between modes, which this method overestimates across weakly bound layers or chains.", "The heat capacity is 2.08 MJ/(m³ K). In displacements as large as classical thermal motion's, the cubic forces are 15% of the harmonic ones. The strongest bonds set that figure, which says little of a loosely held atom. Over all the modes, most of which carry little heat, the phonons' widths are on average 3.9% of their frequencies, and would be 1.9% without four-phonon scattering. Four-phonon collisions make 35% of the scattering of those that carry the heat.", "Half of the heat is carried by phonons below 51 cm⁻¹, and nine tenths below 147, in a spectrum that reaches 2508 and whose widest gap runs from 1226 to 2464. Half is carried by free paths of over 12 nm, in modes that hold 0.91% of the heat capacity. Half is carried by phonons that are faster than 2.5 km/s, and half by those that live longer than 5.6 ps. These medians follow whichever modes still carry the heat, so more scattering can raise them.", "By frequency, in steps of 25 cm⁻¹ from zero, the shares of the heat are 14, 33, 25, 5, 8, 6, 2, 1, 1 and 1%, with 4% above 250. By branch, counted from the lowest at each wavevector, the first 6 carry 23, 27, 20, 4, 2 and 3%, and the other 90 together 21%.", "These are the 8 modes with the largest shares of the heat on this mesh of 135 wavevectors, each with its number of equivalent wavevectors, its frequency, speed and lifetime, and their joint share: branch 3 at q = (1/3, 0, 0), ×6, 39 cm⁻¹, 3.3 km/s, 9.2 ps, 7.2%; branch 3 at q = (0, 0, 1/5), ×2, 51 cm⁻¹, 7.2 km/s, 10 ps, 6.9%; branch 2 at q = (1/3, 0, 0), ×6, 33 cm⁻¹, 3.0 km/s, 11 ps, 6.7%; branch 1 at q = (1/3, 0, 0), ×6, 24 cm⁻¹, 2.2 km/s, 15 ps, 5.3%; branch 2 at q = (0, 0, 1/5), ×2, 22 cm⁻¹, 3.2 km/s, 32 ps, 4.3%; branch 1 at q = (0, 0, 1/5), ×2, 22 cm⁻¹, 3.2 km/s, 32 ps, 4.3%; branch 2 at q = (0, 1/3, 1/5), ×6, 37 cm⁻¹, 2.5 km/s, 10 ps, 4.0%; branch 3 at q = (1/3, 0, 1/5), ×6, 62 cm⁻¹, 5.3 km/s, 2.2 ps, 3.8%. The modes nearest Γ also stand for the longer waves that the mesh misses, so their shares, and those of the lowest frequencies, depend on the mesh. The four-phonon rates are sampled at random, so the lifetime and share of a mode that is scattered mostly that way can be far off.", "It would be 58% higher without four-phonon scattering, the same with one isotope of each element, and the same by relaxation times. Tunnelling between modes gives 24% of it, or 0.51 W/(m K), which is left out of the shares of the heat above. Our own correction for the longest sound waves, which phono3py's mesh samples poorly, gives 13% of the conductivity. In grains of 100 nm, whose walls scatter every phonon, it is 1.81 W/(m K), or 85% as much. That includes 0.51 W/(m K) of tunnelling, which was calculated again with the walls' scattering added to the modes' widths. Of the heat in those grains, tunnelling aside, half is carried below 53 cm⁻¹ and nine tenths below 168, and the lowest three branches carry 64%. Tunnelling isn't calculated again for the mean values without four-phonon scattering and with one isotope of each element, but is held at 0.51 W/(m K).", "By the fitted force constants, the lowest optical mode at Γ is 68 cm⁻¹, moving the atoms mostly perpendicular to c, with 46% of its kinetic energy on O (23% on O1 and 22% on O2), 38% on Fe (20% on Fe2 and 19% on Fe1) and 12% on P; and the lowest mode of the waves that double the cell, at q = (0, 1/2, 1) ≡ (1/2, 1/2, 0), is 53 cm⁻¹, moving the atoms mostly perpendicular to c, with 39% of its kinetic energy on O (22% on O1 and 17% on O2), 32% on P and 27% on Fe (16% on Fe2 and 11% on Fe1). A mode can be low because its atoms are heavy, so these shares needn't show which atom is held most loosely.", "The widths and the four-phonon share may be too high, and the conductivity too low, since the crystal has stiff bonds, with phonons up to 2508 cm⁻¹, and where such bonds swing, as in a molecular ion, this method can overstate four-phonon scattering. Hydrogen's zero-point motion is large, and its effect on the force constants is left out. In our test, r²SCAN gave LiH 1.5 times its measured conductivity, and NaH 3 times a pressed pellet's.", "A separate calculation of its harmonic spectrum, by frozen waves, found no imaginary mode at its own wavevectors.", "The remaining notes are on the crystal's structure and ground state.", "Its volume ends 8% smaller than in the measured structure from which it began. The calculation leaves out thermal and zero-point expansion.", "Its opposed Fe moments are equal, as in an antiferromagnet, and it counts as ferrimagnetic only because no symmetry relates their sites."]}, "run_times": {"this_property": ["Drawing of randomly displaced supercells: 3 s on 4 vCPUs (AMD EPYC).", "r²SCAN+rVV10 single point, 52 runs (spin-polarised): from 10 s (96 atoms, 4 k-points) to 51 s (160 atoms, 2×2×2 k-mesh) on 16 vCPUs (AMD EPYC), summing to 19 min.", "PBEsol+U single point (32 atoms, 54 k-points, spin-polarised): 12 s on 4 vCPUs (AMD EPYC).", "PBEsol+U relaxation, 2 runs (32 atoms, spin-polarised): 14 s (128 k-points, 2 steps) and 17 s (54 k-points, 9 steps) on 16 vCPUs (AMD EPYC).", "PBEsol+U single point with band energies, 2 runs (32 atoms, 128 k-points, spin-polarised): 9 s (bands at 18 k-points) and 27 s (bands at 32 k-points) on 16 vCPUs (AMD EPYC).", "PBEsol+U DFPT permittivity and Born charges with their ground state (32 atoms, 54 k-points, further k-points of its own for the field's response, spin-polarised): 40 s on 16 vCPUs (AMD EPYC).", "phono3py and FourPhonon, phonon Boltzmann transport with three-phonon scattering and randomly sampled four-phonon processes, after a fit of force constants to given forces (32 atoms, 135 three-phonon q-points): 8.1 min on 16 vCPUs (AMD EPYC).", "Together these used 7.7 vCPU-hours."]}}